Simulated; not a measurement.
{"formula": "NaCaCeBr6", "space_group": "P-31c", "property": "magnetic ground state among collinear orders", "method": {"name": "r²SCAN+U (U = 1 eV on Ce)", "program": "dft", "known_error": "On oxides and halides of Ce and uranium we have tested it on only two measured magnets, which are too few to give its error."}, "notes": ["The moments are spins alone, and a site's is that within a sphere whose radius is about 0.4 of its atom's shortest bond.", "The electrons with a U may settle in several states, and this is the lowest that a search found in this cell. The moment on Ce is the spin alone, without the orbital moment, which opposes the spin and is usually larger.", "In our tests on UO₂, CeO₂ and CeF₃, the gap in r²SCAN+U was about 1 to 3 eV too narrow (against the measured gaps in Chen and Kaltsoyannis, J. Phys. Chem. C 126, 11426, 2022; Lukens et al., Chemical Science, 2023; and Itoh et al., Journal of Luminescence, 2009)."], "caution": "Some of these results are doubtful; see the notes after them.", "structure": {"cell": {"a": 7.397, "c": 13.057}, "sites": [["Na", "2b", 0, 0, 0], ["Ca", "2c", "1/3", "2/3", 0.25], ["Ce", "2d", "2/3", "1/3", 0.25], ["Br", "12i", 0.003, 0.3474, 0.1261]], "relaxed_in": "r²SCAN+U (U = 1 eV on Ce)", "starting_structure": "a calculated one from the Alexandria database"}, "values": {"magnetic_order": "ferromagnetic", "kind_of_order_is_decided_in_this_method": false, "net_moment_μB_per_formula_unit": 1.0, "magnetisation_T": 0.038, "site_moments_μB": {"Ce": 1.01}}, "ground_state": {"method": "r²SCAN+U", "program": "dft", "energy_above_hull_meV_per_atom": 19}, "notes_on_the_results": {"notes": ["The magnetic order is undecided, since the lowest states are too close to rank with confidence. One of them has opposed spins and no net moment, and the values are for another. The spins lie 7.4 Å or more apart and hardly couple, so they would be paramagnetic at all but the lowest temperatures.", "This is the lowest state found from seven collinear starts. With the full k-points, and relaxed only where that promised a gain, the best other state, in which the share of Ce–Ce pairs that are opposed is none at 7.40 Å and all at 7.80 Å, lies within 0.1 meV per Ce of it."]}}